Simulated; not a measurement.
{"title": "Electromigration barriers: the Si vacancy on ScSi(001)", "crystal": {"formula": "ScSi", "structure": "CrB type", "space group": "Cmcm (63)", "r²SCAN conventional cell's edges in Å, and its angles": [3.992, 9.892, 3.663, 90.0, 90.0, 90.0]}, "face": "An ideal cut, bare and relaxed, with no search for a reconstruction or segregation. It has Sc and Si outermost.", "method": "Plane-wave PAW DFT, in a periodic slab of 60 atoms, 9.3 Å thick, with its lowest layers held, about 15 Å of vacuum and a dipole correction, at the perfect crystal's lattice at 0 K, with no spin–orbit coupling or zero-point energy. The learned potential PET-MAD proposed the starting structures, and gives none of the values. Structures and vibrations are r²SCAN's, without spin, with 0.25 eV of Gaussian smearing and k-points about 0.21 Å⁻¹ apart. Energies are single points on an interpolated mesh that is twice as fine, extrapolated from 0.15 eV of smearing to none, each with a search for lower electronic and magnetic states at 0.32 Å⁻¹. PBEsol and RPBE take those structures, scaled to their own volumes of the crystal. The smooth cutoff's middle is 360 eV in r²SCAN and 360 eV in the others.", "lab_check": "This method missed its lab check. The main method differed from 11 measured barriers of a metal's own adatom, on faces of Al, Cu, Ir, Rh and W, by 22% on average (9 too high), and gave no value for 1 more. Our limit for passing is 20%. Vacancies, formation energies and compounds' faces are unchecked.", "our_tests": "In r²SCAN, on pure metals, larger slabs moved 47 defects' easiest barriers on average by 5% of their mean size (0.29 eV at most, and 8 by over 10%), their formation energies by 10% (0.22 eV, and 22), and 39 activation energies by 4% (0.28 eV, and 7). Denser k-points moved barriers and activation energies by under 1% on average, and δD's prefactor by up to twofold. Compounds' faces weren't tested so. A search can miss a lower form or route. ", "about": "As this defect travels it carries 1 Si atom the other way. A migration barrier is the highest saddle of the lowest route found on which the defect advances without end, over the lowest form that has the same atoms, which needn't lie on that route. How much it carries depends on its number too, so the activation energy adds its formation energy, with atoms taken from or given to the bulk. That is an effective energy at 300 °C, with the chemical potentials that the bulk's single defects set at the exact composition. δD is its number per area in equilibrium, with its vibrations' entropy, times its diffusion coefficient and an atom's volume, on a terrace with no steps or thermal expansion. Neither δD nor the activation energy is given where it forms for under 0.15 eV in this slab, since a face with so cheap a defect wouldn't stay as it was cut. Rates are from classical harmonic transition-state theory, with the forms in equilibrium with each other, and are poor for barriers under about 0.15 eV. All methods use r²SCAN's vibrations of all the free atoms, in which any mode under 0.7 THz counts as that, but for a saddle's unstable one. Diffusion is that of a walk on the listed hops. A hop with no prefactor of its own takes that of r²SCAN's limiting one, and a form with no vibrations of its own takes the entropy of r²SCAN's lowest. The walk's count of parallel paths can be threefold off. The temperatures stand for a working chip, an accelerated test and the hottest step in making its wiring, at zero pressure. The current's force isn't calculated here. Lengths are in Å, volumes in Å³, charges in e and moments in μB. Bader charges are rough, and are left out where the program found their basins unstable.", "search": {"about": "The potential tried hops of near atoms of either element into an empty site, and of two in a chain where one alone fell back. The defect had to stay within about 5 Å across, with at most three further misplaced atoms or empty sites, and no deeper than 1.6 Å. That width left out its displaced neighbours. A second search, from another seed, went on from the first. It sought no saddle over 7 eV. r²SCAN screened the likely hops by single points, and refined the lowest routes by climbing-image elastic bands.", "on the potential": {"forms": 8, "elastic bands": 24}, "in r²SCAN": {"single points": 5, "relaxations": 3, "elastic bands": 4}}, "supercell": [[9.979, 4.9457, 0.0], [0.0, 9.8915, 0.0], [0.0, 0.0, 24.0]], "top layers of the clean face, in r²SCAN": {"Si": {"mean Bader charge": -1.41}, "Sc": {"mean Bader charge": 1.5}}, "forms, with energies over each method's lowest": [{"form": 1, "energy, eV": {"r²SCAN": 0.0, "PBEsol": 0.0, "RPBE": 0.0}, "in r²SCAN": {"parts": [{"part": "Si vacancy", "site's depth under the top": 0.0, "neighbours": {"Si": "1 at 2.19", "Sc": "2 at 2.94, 2 at 2.99, 1 at 3.18"}, "neighbours in the perfect cell": {"Si": "1 at 2.37", "Sc": "2 at 2.81, 2 at 2.86, 1 at 2.98"}, "neighbours' mean Bader charges": {"Si": -2.0, "Sc": 1.45}}], "structure": {"elements, in order": "Si10Sc10Si19Sc20", "positions": [[3.9916, 4.1474, 6.5], [1.9958, 10.6898, 8.3317], [5.9874, 9.0931, 6.5], [3.9916, 5.744, 8.3317], [7.9832, 4.1474, 6.5], [5.9874, 10.6898, 8.3317], [0.0, 4.1474, 6.5], [7.9832, 5.744, 8.3317], [1.9958, 9.0931, 6.5], [0.0, 5.744, 8.3317], [3.9916, 11.2661, 6.5], [1.9958, 3.5712, 8.3317], [5.9874, 6.3203, 6.5], [3.9916, 8.5169, 8.3317], [7.9832, 11.2661, 6.5], [5.9874, 3.5712, 8.3317], [0.0, 1.3746, 6.5], [7.9832, 8.5169, 8.3317], [1.9958, 6.3203, 6.5], [0.0, 8.5169, 8.3317], [3.9868, 4.1617, 10.2123], [1.9958, 10.6877, 12.0801], [3.9885, 4.1504, 13.9096], [5.9823, 9.0969, 10.2061], [3.9963, 5.7459, 12.0436], [6.0086, 9.1054, 13.8805], [4.037, 5.5732, 15.8163], [7.9884, 4.1512, 10.2062], [5.9994, 10.6886, 12.0159], [7.962, 4.1598, 13.8806], [5.9108, 10.4968, 15.8238], [0.0048, 4.1617, 10.2122], [7.9713, 5.7429, 12.016], [0.0031, 4.1504, 13.9096], [8.0598, 5.5509, 15.8237], [1.9958, 9.0888, 10.2141], [-0.0046, 5.7459, 12.0436], [1.9959, 9.2133, 14.0662], [-0.0451, 5.5731, 15.8164], [3.9841, 11.2678, 10.2346], [1.9958, 3.5683, 12.062], [4.045, 11.2406, 13.8616], [1.996, 3.799, 15.7105], [5.9825, 6.3268, 10.2081], [3.9704, 8.5113, 12.068], [6.0134, 6.2953, 13.9111], [4.099, 8.4047, 15.5764], [7.9882, 11.2726, 10.2081], [5.9759, 3.5646, 12.0357], [7.9574, 11.241, 13.9111], [6.0054, 3.5669, 15.6683], [0.0075, 1.3763, 10.2346], [7.9948, 8.5103, 12.0356], [-0.0533, 1.349, 13.8616], [7.9653, 8.5128, 15.6682], [1.9959, 6.3235, 10.2179], [0.0212, 8.5114, 12.0679], [1.9959, 6.3214, 13.9113], [-0.1073, 8.4045, 15.5765]]}}}, {"form": 2, "energy, eV": {"r²SCAN": 0.77, "RPBE": 0.69}, "in r²SCAN": {"parts": [{"part": "Si vacancy", "site's depth under the top": 0.0}, {"part": "Si vacancy", "site's depth under the top": 0.0}, {"part": "Si adatom", "height over the top": 0.71, "straight beneath": "Sc, 2.8 down", "neighbours": {"Si": "1 at 2.36", "Sc": "1 at 2.75, 1 at 2.77, 2 at 2.83"}}], "the parts' distances from each other": [5.33, 3.97, 2.43]}}, {"form": 3, "energy, eV": {"r²SCAN": 1.43, "PBEsol": 1.51, "RPBE": 1.3}, "in r²SCAN": {"parts": [{"part": "Si vacancy", "site's depth under the top": 0.0}, {"part": "Si vacancy", "site's depth under the top": 0.0}, {"part": "Si adatom", "height over the top": 0.58, "straight beneath": "Sc, 2.6 down", "neighbours": {"Sc": "1 at 2.61, 2 at 2.81, 1 at 2.85"}}], "the parts' distances from each other": [3.99, 2.35, 2.35]}}], "hops, with energies likewise": [{"hop": 1, "from form": 1, "to form": 2, "moves": ["Si goes 2.47 Å, from Si's site to off the sites"], "saddle, eV": {"r²SCAN": 1.21, "PBEsol": 1.05, "RPBE": 1.06}}, {"hop": 2, "from form": 1, "to form": 3, "moves": ["Si goes 2.29 Å, from Si's site to off the sites"], "saddle, eV": {"r²SCAN": 1.47, "PBEsol": 1.52, "RPBE": 1.32}, "r²SCAN Vineyard prefactor from form 1, THz": 52.0}, {"hop": 3, "from form": 1, "to form": 2, "moves": ["Si goes 3.98 Å, from Si's site to off the sites"], "saddle, eV": {"r²SCAN": 2.16, "PBEsol": 2.09, "RPBE": 1.94}, "r²SCAN Vineyard prefactor from form 1, THz": 27.0}], "directions": {"along [100]": {"the hops in one period of r²SCAN's route, each in some orientation and sense": [2, 2], "limiting hop": {"r²SCAN": 2, "PBEsol": 2, "RPBE": 2}, "migration barrier, eV": {"r²SCAN": 1.47, "PBEsol": 1.52, "RPBE": 1.32, "spread": "0.19 eV, or 14% of their mean size"}, "activation energy, with its formation, eV": {"r²SCAN": 2.23, "PBEsol": 2.3, "RPBE": 2.07, "spread": "0.23 eV, or 11% of their mean size"}, "rates": {"r²SCAN unstable mode, i THz": 2.4, "r²SCAN Vineyard prefactor from form 1, in the fixed cell, THz": 52.0, "log10 of the passages over one such saddle each way, per second, over the number of defects in the lowest form": {"100 °C": {"r²SCAN": -6.1, "PBEsol": -6.8, "RPBE": -4.2, "spread": 2.6}, "300 °C": {"r²SCAN": 0.8, "PBEsol": 0.4, "RPBE": 2.1, "spread": 1.7}, "400 °C": {"r²SCAN": 2.7, "PBEsol": 2.3, "RPBE": 3.8, "spread": 1.5}}}, "log10 of the defect's own diffusion coefficient at 300 °C, in cm²/s": {"r²SCAN": -14.3, "PBEsol": -14.7, "RPBE": -13.0}, "log10 of δD, in cm³/s": {"100 °C": {"r²SCAN": -39.9, "PBEsol": -40.9, "RPBE": -37.8, "spread": 3.1}, "300 °C": {"r²SCAN": -29.4, "PBEsol": -30.0, "RPBE": -28.0, "spread": 2.0}, "400 °C": {"r²SCAN": -26.5, "PBEsol": -27.0, "RPBE": -25.3, "spread": 1.7}}, "limiting saddle, in r²SCAN": {"moving atoms": [{"element": "Si", "off the straight line": 0.11, "neighbours": {"Sc": "1 at 2.60, 1 at 2.72, 1 at 2.78, 1 at 3.17"}, "Bader charge": -1.7}], "structure": {"elements, in order": "Si10Sc10Si19Sc20", "positions": [[3.9916, 4.1474, 6.5], [1.9958, 10.6898, 8.3317], [5.9874, 9.0931, 6.5], [3.9916, 5.744, 8.3317], [7.9832, 4.1474, 6.5], [5.9874, 10.6898, 8.3317], [0.0, 4.1474, 6.5], [7.9832, 5.744, 8.3317], [1.9958, 9.0931, 6.5], [0.0, 5.744, 8.3317], [3.9916, 11.2661, 6.5], [1.9958, 3.5712, 8.3317], [5.9874, 6.3203, 6.5], [3.9916, 8.5169, 8.3317], [7.9832, 11.2661, 6.5], [5.9874, 3.5712, 8.3317], [0.0, 1.3746, 6.5], [7.9832, 8.5169, 8.3317], [1.9958, 6.3203, 6.5], [0.0, 8.5169, 8.3317], [3.9925, 4.1663, 10.212], [1.9771, 10.6911, 12.0499], [4.0057, 4.2845, 13.8715], [5.9865, 9.0979, 10.2067], [3.9899, 5.7827, 12.0258], [6.0309, 9.1277, 13.9526], [3.9701, 5.7676, 15.7702], [7.9815, 4.1514, 10.2072], [6.0108, 10.6971, 12.0553], [7.928, 4.1424, 13.9245], [4.4248, 11.4359, 16.3799], [0.0019, 4.1538, 10.2135], [7.9671, 5.7262, 12.0286], [0.0692, 4.1339, 13.9239], [8.108, 5.5634, 15.8354], [1.9976, 9.0863, 10.2025], [0.0076, 5.7326, 12.0455], [1.9609, 9.1847, 13.9853], [-0.0593, 5.5255, 15.8466], [3.9932, 11.2761, 10.233], [2.012, 3.5806, 12.0542], [3.9849, 11.3273, 13.8151], [2.1673, 3.6893, 15.7661], [5.992, 6.33, 10.1875], [3.9924, 8.5423, 12.0573], [6.0121, 6.3508, 13.9134], [4.0181, 8.7693, 15.6895], [7.9881, 11.2667, 10.2253], [5.9782, 3.5828, 12.039], [8.001, 11.2291, 13.9008], [5.8775, 3.7793, 15.8607], [-0.0027, 1.3745, 10.2256], [7.9866, 8.5014, 12.0633], [-0.0378, 1.3423, 13.8438], [8.0769, 8.3919, 15.5916], [1.987, 6.3285, 10.199], [0.0029, 8.5025, 12.0631], [1.9761, 6.3546, 13.9106], [-0.0904, 8.3834, 15.5755]]}}}, "across [100]": {"the hops in one period of r²SCAN's route, each in some orientation and sense": [3, 1], "limiting hop": {"r²SCAN": 3, "PBEsol": 3, "RPBE": 3}, "migration barrier, eV": {"r²SCAN": 2.16, "PBEsol": 2.09, "RPBE": 1.94, "spread": "0.22 eV, or 11% of their mean size"}, "activation energy, with its formation, eV": {"r²SCAN": 2.93, "PBEsol": 2.88, "RPBE": 2.69, "spread": "0.23 eV, or 8% of their mean size"}, "rates": {"r²SCAN unstable mode, i THz": 3.4, "r²SCAN Vineyard prefactor from form 1, in the fixed cell, THz": 27.0, "log10 of the passages over one such saddle each way, per second, over the number of defects in the lowest form": {"100 °C": {"r²SCAN": -15.8, "PBEsol": -14.8, "RPBE": -12.8, "spread": 3.0}, "300 °C": {"r²SCAN": -5.6, "PBEsol": -5.0, "RPBE": -3.7, "spread": 1.9}, "400 °C": {"r²SCAN": -2.8, "PBEsol": -2.2, "RPBE": -1.1, "spread": 1.7}}}, "log10 of the defect's own diffusion coefficient at 300 °C, in cm²/s": {"r²SCAN": -19.9, "PBEsol": -19.3, "RPBE": -18.0}, "log10 of δD, in cm³/s": {"100 °C": {"r²SCAN": -48.8, "PBEsol": -48.1, "RPBE": -45.7, "spread": 3.1}, "300 °C": {"r²SCAN": -35.0, "PBEsol": -34.6, "RPBE": -33.0, "spread": 2.0}, "400 °C": {"r²SCAN": -31.2, "PBEsol": -30.8, "RPBE": -29.5, "spread": 1.7}}, "limiting saddle, in r²SCAN": {"moving atoms": [{"element": "Si", "off the straight line": 0.21, "neighbours": {"Si": "1 at 2.45", "Sc": "1 at 2.52, 1 at 2.54"}, "Bader charge": -0.98}], "structure": {"elements, in order": "Si10Sc10Si19Sc20", "positions": [[3.9916, 4.1474, 6.5], [1.9958, 10.6898, 8.3317], [5.9874, 9.0931, 6.5], [3.9916, 5.744, 8.3317], [7.9832, 4.1474, 6.5], [5.9874, 10.6898, 8.3317], [0.0, 4.1474, 6.5], [7.9832, 5.744, 8.3317], [1.9958, 9.0931, 6.5], [0.0, 5.744, 8.3317], [3.9916, 11.2661, 6.5], [1.9958, 3.5712, 8.3317], [5.9874, 6.3203, 6.5], [3.9916, 8.5169, 8.3317], [7.9832, 11.2661, 6.5], [5.9874, 3.5712, 8.3317], [0.0, 1.3746, 6.5], [7.9832, 8.5169, 8.3317], [1.9958, 6.3203, 6.5], [0.0, 8.5169, 8.3317], [3.9724, 4.155, 10.2047], [1.9692, 10.6892, 12.0759], [4.072, 4.1715, 13.8119], [5.9966, 9.0876, 10.199], [3.9974, 5.7599, 12.0007], [5.9278, 9.1142, 13.8173], [4.0472, 5.5858, 15.7755], [8.0078, 4.1599, 10.2016], [6.0006, 10.6887, 11.9777], [7.9568, 4.1139, 13.8578], [5.8407, 10.5399, 15.7817], [0.0016, 4.1528, 10.2348], [7.9965, 5.7413, 12.0299], [0.0171, 4.1196, 14.1262], [8.0319, 5.4869, 15.8283], [1.9758, 9.0921, 10.2084], [-0.0027, 5.7384, 12.1358], [1.9737, 9.1968, 14.0438], [-0.0087, 3.3345, 16.442], [3.9725, 11.2677, 10.2235], [1.9563, 3.5608, 12.1063], [4.0505, 11.2493, 13.7614], [2.4075, 3.4508, 15.663], [5.9981, 6.3265, 10.202], [3.9359, 8.5178, 12.0308], [5.998, 6.2799, 13.8501], [4.0417, 8.397, 15.5425], [8.0154, 11.2686, 10.2296], [6.0104, 3.5623, 11.9783], [7.8954, 11.2108, 13.8809], [5.9995, 3.5331, 15.638], [0.005, 1.3813, 10.2151], [8.0317, 8.5041, 12.0954], [-0.0488, 1.3676, 13.998], [7.5558, 8.3314, 15.7306], [1.9683, 6.3197, 10.2383], [0.0186, 8.5042, 12.093], [2.0571, 6.2786, 13.8954], [-0.1175, 8.4702, 15.5613]]}}}}, "for reference, copper's vacancy on (111), calculated alike": {"migration barrier, eV": {"r²SCAN": 0.74, "RPBE": 0.63}, "activation energy, with its formation, eV": {"r²SCAN": 1.61, "PBEsol": 1.68, "RPBE": 1.35}}, "doubts": ["Some of these results are doubtful; see the notes after them."], "notes_on_the_results": {"doubts": ["Some of its structures, but not all, have moments on the slab's held underside, and their magnetism lowers them by up to 0.06 eV in r²SCAN. So that much of its energies' differences may not be the defect's own.", "The search found other magnetic states, lower by up to 0.06 eV in r²SCAN. Their energies are used, but their structures weren't relaxed again. r²SCAN tends to overstate metals' magnetism."]}, "run_times": ["r²SCAN relaxation of the crystal, and its stresses in each functional, in the DFT code (4 atoms): 109 s on 16 vCPUs (AMD EPYC).", "r²SCAN relaxation of the clean face in the DFT code (12 atoms): 17 s on 16 vCPUs (AMD EPYC).", "r²SCAN relaxation, 4 runs (59 to 60 atoms): 9 to 13 s each on one H100.", "r²SCAN single point, with a search for lower electronic states, in the DFT code, 7 runs (59 to 60 atoms): 25 to 53 s each on one H100.", "PBEsol single point, with a search for lower electronic states, in the DFT code, 7 runs (59 to 60 atoms): 12 to 23 s each on one H100.", "RPBE single point, with a search for lower electronic states, in the DFT code, 7 runs (59 to 60 atoms): 13 to 17 s each on one H100.", "r²SCAN vibrations in the DFT code (60 atoms): 33 s on one H100.", "search for forms and paths on a learned potential, 2 runs (59 atoms): 306 to 326 s each on 16 vCPUs (AMD EPYC).", "r²SCAN single points on proposed structures in the DFT code (59 atoms): 12 s on one H100.", "r²SCAN climbing-image elastic band in the DFT code, 4 runs (59 atoms): 23 to 34 s each on one H100.", "r²SCAN vibrations, for some of the atoms, in the DFT code, 8 runs (59 atoms): 52 to 79 s each on one H100."]}